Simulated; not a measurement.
{"reaction": "ZnCl(SH) → ZnCl + SH", "what": "Loss of SH from chloro(sulfanyl)zinc as a radical, in the gas", "ligands": {"SH": "sulfanyl"}, "about": "Each species is calculated as one uncharged molecule in vacuum, in its lowest form found, whatever its form in a real solid, liquid or vapour. Molecules are chosen to fill series, and some have never been made.", "series": ["Loss of SH from MCl(SH) as a radical, in the gas", "Loss of X from ZnClX as a radical, in the gas", "Loss of SH from Zn(SH)Z as a radical, in the gas"], "method": {"program": "The DFT code, in Gaussian basis sets, with all electrons and scalar relativity (X2C).", "structures": "Shapes, conformers and spins were searched with the learned potential OrbMol-v2. The lowest few of each spin were then relaxed in PBE0-D3(BJ), which also gave the harmonic vibrations. That used x2c-TZVPPall on C and H, and the energies' basis on other atoms.", "energies": "Single points on those structures, each with a search for lower electronic states, in x2c-TZVPPall (quadruple zeta from K on) with added diffuse functions, and with no counterpoise correction. Open shells are unrestricted, and so is a singlet where that lowers it. Each species has the spin that is lowest in ωB97M-V, which is the main method. ωB97M(2) is a double hybrid.", "CCSD(T)": "On restricted Hartree–Fock orbitals, in x2c-TZVPPall, plus MP2's change on going to x2c-QZVPPall with added diffuse functions. Hf to Hg instead have cc-pwCVTZ-PP and cc-pwCVQZ-PP, with core potentials. The valence is correlated, with any shells just under it, and the rest is frozen. It isn't extrapolated to a complete basis.", "thermal_terms": "An ideal gas at 1 bar, of rigid rotors with PBE0-D3(BJ)'s unscaled harmonic vibrations. The entropy of modes under about 100 cm⁻¹ is damped by Grimme's formula. Only one conformer counts, so entropies and free energies of floppy molecules are rough. All the methods share these terms, and the spin–orbit shift.", "charges_and_bond_orders": "Intrinsic charges and spin populations come from the DFT code's own form of intrinsic atomic orbitals, and bond orders are Wiberg–Mayer indices in similar orbitals.", "spin_orbit_coupling": "Only degenerate radicals' first-order lowering is counted, from their PBE0 orbitals, or for a free atom from the DFT code's built-in PBE atom."}, "check_against_measurements": "This reaction counts as unchecked, as the check had too few cases like it. On 36 measured main-group bond enthalpies (nearly all to H, halogens or alkyls, and none of them to Ga or In), ωB97M-V is off by a mean of 10 kJ/mol (3.1%), and passes the marks that were set beforehand.", "check_of_the_search": "Of 139 random reactions that were searched again, with 2.5 times the effort and other random starts, 0 of 263 species and 2 of 32 saddles came out over 4 kJ/mol lower. The largest fall in a barrier was 41 kJ/mol (13%). The reaction enthalpies moved by a mean of 0.1 kJ/mol (0.04%). That leaves out 1 whose repeat hadn't ended.", "products_less_reactants": {"enthalpy_at_298_K_kJ_per_mol": {"ωB97M-V": 349.7, "PBE0-D3(BJ)": 342.0, "r²SCAN-D4": 342.4, "ωB97M(2)": 350.3, "CCSD(T)": 354.3}, "agreement": "The 5 values agree on its sign. They span 12 kJ/mol, or 4% of ωB97M-V's.", "its_parts_kJ_per_mol": {"ωB97M-V electronic energy": 356.8, "spin–orbit shift": -2.3, "PBE0-D3(BJ) zero-point energy": -8.0, "heating to 298 K": 3.2}, "PBE0-D3(BJ)_entropy_at_298_K_J_per_mol_K": 136, "ωB97M-V_Gibbs_energy_at_1_bar_kJ_per_mol": {"298 K": 309, "500 K": 281, "700 K": 252}, "D3(BJ)_dispersion's_part_of_PBE0's_value_kJ_per_mol": 4.2}, "the_broken_bond_in_PBE0-D3(BJ)": {"ligand": "SH", "distances_Å": {"Zn–S": 2.135}, "bond_order": 0.63, "relaxed_force_constant_N_per_m": 228, "ligand's_intrinsic_charge_e": -0.57, "ligand's_Bader_charge_e": -0.41, "electronic_energy_to_part_the_unrelaxed_fragments_kJ_per_mol": 351, "their_relaxation_afterwards_kJ_per_mol": {"the rest": -3, "the ligand": 0}}, "ceilings_on_the_rate": {"method": "A rough ceiling, as no path was searched: the equilibrium constant, times the rate at which the two products would rejoin if every collision of hard spheres 5 Å across did so, and at most kT/h. A barrier to rejoining, a change of spin or the need to line up makes the real rate lower, perhaps by powers of ten. It's the forward rate alone, in the high-pressure limit, so a small molecule at a reactor's pressure can be far slower, and a surface far faster. The rates aren't checked against measurements, and an error of 10 kJ/mol changes one 8-fold at 300 °C. The methods share their entropies, whose error can be tenfold too, and isn't in the spread.", "200 °C": {"log10_of_the_rate_per_s": {"ωB97M-V": -21.5, "PBE0-D3(BJ)": -20.7, "r²SCAN-D4": -20.7, "ωB97M(2)": -21.6, "CCSD(T)": -22.0}, "spread_across_methods_in_powers_of_ten": 1.4, "in_ωB97M-V": {"set_by": "the products' parting", "ΔH_kJ_per_mol": 350, "log10_of_the_prefactor_of_exp(−ΔH/RT)_per_s": 17.1}}, "300 °C": {"log10_of_the_rate_per_s": {"ωB97M-V": -14.8, "PBE0-D3(BJ)": -14.1, "r²SCAN-D4": -14.1, "ωB97M(2)": -14.8, "CCSD(T)": -15.2}, "spread_across_methods_in_powers_of_ten": 1.1, "in_ωB97M-V": {"set_by": "the products' parting", "ΔH_kJ_per_mol": 349, "log10_of_the_prefactor_of_exp(−ΔH/RT)_per_s": 17.1}}, "400 °C": {"log10_of_the_rate_per_s": {"ωB97M-V": -10.1, "PBE0-D3(BJ)": -9.5, "r²SCAN-D4": -9.5, "ωB97M(2)": -10.1, "CCSD(T)": -10.4}, "spread_across_methods_in_powers_of_ten": 1.0, "in_ωB97M-V": {"set_by": "the products' parting", "ΔH_kJ_per_mol": 349, "log10_of_the_prefactor_of_exp(−ΔH/RT)_per_s": 17.0}}}, "species": [{"species": "ZnCl(SH)", "name": "chloro(sulfanyl)zinc", "formula": "HClSZn", "spin": "singlet", "starts_relaxed": {"by the learned potential": 24, "by DFT, until clearly higher": 3}, "in_PBE0-D3(BJ)": {"bonds_to_the_centre": [{"ligand": "Cl", "count": 1, "distances_Å": {"Zn–Cl": 2.078}, "bond_order": 0.47, "relaxed_force_constant_N_per_m": 260, "ligand's_intrinsic_charge_e": -0.69}, {"ligand": "SH", "count": 1, "distances_Å": {"Zn–S": 2.135}, "bond_order": 0.63, "relaxed_force_constant_N_per_m": 228, "ligand's_intrinsic_charge_e": -0.57}], "angles_degrees": {"Cl–Zn–S": [179]}, "centre's_charge_e": {"intrinsic": 1.26, "Bader": 0.98}, "dipole_moment_D": 1.18, "highest_filled_level_eV": -7.77, "orbital_gap_eV": 6.39, "zero_point_energy_kJ_per_mol": 26.4, "entropy_at_298_K_J_per_mol_K": 304, "strongest_harmonic_infrared_bands_[cm⁻¹,km/mol]": [[105, 18], [349, 1], [495, 65], [668, 2], [2697, 3]], "atoms_Å": "Zn 0.000 0.000 0.000; Cl 0.934 -1.739 -0.650; S -0.976 1.790 0.634; H -0.421 1.736 1.858"}}, {"species": "ZnCl", "name": "zinc monochloride", "formula": "ClZn", "spin": "doublet", "⟨S²⟩_in_ωB97M-V": 0.753, "starts_relaxed": {"by the learned potential": 8, "by DFT, until clearly higher": 1}, "in_PBE0-D3(BJ)": {"bonds_to_the_centre": [{"ligand": "Cl", "count": 1, "distances_Å": {"Zn–Cl": 2.141}, "bond_order": 0.5, "relaxed_force_constant_N_per_m": 191, "ligand's_intrinsic_charge_e": -0.76}], "centre's_charge_e": {"intrinsic": 0.76, "Bader": 0.58}, "centre's_intrinsic_spin_population": 0.76, "dipole_moment_D": 2.68, "highest_filled_level_eV": -6.67, "orbital_gap_eV": 3.07, "zero_point_energy_kJ_per_mol": 2.2, "entropy_at_298_K_J_per_mol_K": 244, "strongest_harmonic_infrared_bands_[cm⁻¹,km/mol]": [[376, 42]], "atoms_Å": "Zn 0.000 0.000 0.000; Cl 0.016 0.738 2.009"}}, {"species": "SH", "name": "sulfanyl radical", "formula": "HS", "smiles": "[SH]", "spin": "doublet", "⟨S²⟩_in_ωB97M-V": 0.753}], "run_times": ["search over shapes, conformers and spins, with the learned potential OrbMol-v2, 3 runs (2 to 4 atoms): 11 to 24 s each on 4 vCPUs (AMD EPYC).", "PBE0-D3(BJ) relaxations and vibrations, in the DFT code, 3 runs (2 to 4 atoms): 5 to 96 s each on 4 vCPUs (AMD EPYC).", "single points in four functionals, with PBE0's charges and bond orders, in the DFT code, 3 runs (2 to 4 atoms): 8 to 38 s each on 4 vCPUs (AMD EPYC).", "CCSD(T) in a triple-zeta basis, and MP2 in a quadruple-zeta one, in the DFT code (4 atoms): 12 s on 8 vCPUs (AMD EPYC).", "CCSD(T) in a triple-zeta basis, and MP2 in a quadruple-zeta one, in the DFT code, 2 runs (2 atoms): 4 to 9 s each on 4 vCPUs (AMD EPYC).", "PBE0-D3(BJ) single points of the two unrelaxed fragments, in the DFT code (2 atoms): 7 s on 4 vCPUs (AMD EPYC)."]}